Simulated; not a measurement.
{"formula": "PbCl2", "space_group": "Pnma", "property": "barrier to an ion's migration", "of": {"ion": "Cl", "charge": -1, "mechanism": "vacancy", "path": "the easiest"}, "method": {"name": "HSE06 in a supercell, on paths from nudged elastic bands in the learned potential PET-MAD", "program": "The DFT code, with UPET 0.3.1 and ASE 3.30 for the paths", "known_error": "In our tests on 21 barriers of charged defects in insulators, nearly all of them vacancies, HSE06 missed the measured one by 0.16 eV on average and was too low in 17, where r²SCAN missed by 0.13 eV."}, "notes": ["The barrier is the least energy, above the lowest form of one isolated vacancy, at which the hops that were found join into an endless path. The energy to make the vacancy, its binding to other defects, and zero-point motion are left out.", "The potential's own figures and the size corrections come from structures that the learned potential PET-MAD relaxed and DFT didn't. The potential was trained on r²SCAN, and has no notion of charge.", "Each energy has its own size correction, for the strain between the defect and its periodic copies, which the potential finds in a cell of 288 atoms.", "HSE06 samples the supercell's whole zone with one special k-point.", "An element's sites are numbered in the order in which the structure lists them.", "The search follows a limited number of forms and hops, and can miss a lower path.", "Fixed settings of the search for hops, unless a run says otherwise: BFGS relaxes the defect's forms to 0.015 eV/Å or for 150 steps, whichever comes first. Each hop is first relaxed halfway along, in up to 5 of the roomiest ways past the atoms in between. Only hops that may bear on a barrier, and a few more, get a band, by one of those ways. Another way gets one only if its middle lies below that band's top, so a lower way can be missed. A band starts with 5 to 9 images between its ends, and has springs of 1 eV/Å² and the improved tangent. FIRE moves it to 0.3 eV/Å or for 25 steps, and then, with its top image climbing and looser limits for the others, to 0.04 eV/Å or for 80 steps. A band that passes a resting place is split there. A top image that hasn't settled is then moved on its own, by BFGS. A hop is given up if its ends relax to other places, if over 0.12 eV/Å is left on its top image, or if an atom jumps over 2.2 Å between images. In a larger cell BFGS relaxes each form and saddle to 0.01 eV/Å or for 110 steps, with a saddle kept from moving along its unstable mode, or along its band if none is found. It counts as lost there if its fastest atom's distance to one of its 4 nearest neighbours changes by over 0.3 Å. Any band still running 120 minutes into the search is stopped, and so is any relaxation at 180 minutes.", "Fixed settings of the denser bands in PET-MAD: up to 12 hops that still have no saddle, and may decide the easiest path or the barrier that was asked for, get such bands from two starts, and keep the lower. Those have 7 to 35 images between their ends, whatever number the run has set, and springs of 5 eV/Å². FIRE moves them whole for up to 250 steps, and only then do their top images climb, by BFGS. They are given up 220 minutes into the search, and in this potential the search's other two limits on time are 180 minutes longer than usual.", "Fixed settings of DFT's correction of a hop: it takes up to 10 quasi-Newton steps, which start from the potential's force constants and move no atom over 0.2 Å. They end once the next is predicted to change the energy by under 0.02 eV, or 0.06 after the last that is allowed, and that change is added. A saddle whose first forces reach 0.15 eV/Å (rms) is also tested by a step off it, if any step is left. HSE06 takes its own such steps after the semilocal functional's, from that one's geometry and force constants wherever it has settled the cell.", "The values leave out spin–orbit coupling.", "The remaining notes are on the crystal's structure and ground state.", "Without spin–orbit coupling, the gap in r²SCAN+rVV10 of a halide of Tl or Pb is typically about 10% too narrow.", "With spin–orbit coupling a gap in r²SCAN+rVV10 is usually too narrow, so it needn't be nearer the real one than the gap without."], "caution": "Some of these results are doubtful; see the notes after them.", "values": {"barrier_eV": 0.23, "path_crosses_the_crystal": "along b", "hops_calculated_in_DFT": [{"between": "Cl2 and Cl1", "length_Å": 3.5, "saddle_above_the_lowest_form_eV": 0.23}], "energy_above_the_lowest_form_eV": {"Cl2": 0.0, "Cl1": 0.16}, "neighbours_of_the_moving_ion": {"at_the_limiting_saddle": "2 Pb at 2.79 to 2.99 Å, 1 more Pb at 3.32 Å and 4 Cl at 3.36 to 3.85 Å", "nearest_other_atom_there": "Pb at 3.43 Å", "nearest_Pb_there_had_they_not_moved": "2.41 to 2.90 Å", "nearest_Pb_when_it_is_on_its_lattice_site": "3 at 2.86 to 3.05 Å"}, "size_correction_in_the_barrier_eV": 0.03, "by_the_learned_potential_alone": {"barrier_eV": 0.3, "energies_along_the_limiting_hop_without_size_correction_eV": [0.0, 0.07, 0.17, 0.25, 0.27, 0.21, 0.15], "limiting_hop_bows_by_Å": 0.4}}, "structure": {"cell": {"a": 7.564, "b": 4.52, "c": 9.05}, "sites": [["Pb", "4c", 0.2382, 0.25, 0.0966], ["Cl", "4c", 0.0207, 0.25, 0.8382], ["Cl", "4c", 0.1422, 0.25, 0.4247]], "relaxed_in": "r²SCAN+rVV10", "starting_structure": "a measured one from the Crystallography Open Database"}, "ground_state": {"method": "r²SCAN+rVV10", "program": "dft", "energy_above_hull_meV_per_atom": 0, "magnetic_order": "none"}, "notes_on_the_results": {"notes": ["The supercell has 48 atoms and repeats every 11.8 Å, with the crystal's lattice held. The vacancy is made by removing Cl⁻, against a uniform background charge, so no polaron goes with it. The lattice is r²SCAN+rVV10's, and HSE06's own could give another barrier. Nothing is added to HSE06 for the dispersion forces that the ground state's method has. The potential has no notion of charge, so its own energies may be those of another charge.", "As the potential relaxes it, without DFT, the vacancy is lowest at Cl2. It is 0.17 eV higher at Cl1.", "For comparison, r²SCAN+rVV10 by the DFT code puts the limiting saddle 0.25 eV above the same form of the vacancy, with the same correction for the cell's size, where HSE06 has 0.23. r²SCAN+rVV10's forces were already small for the vacancy and the saddle, which it left as the potential had relaxed them.", "On the vacancy as the potential had relaxed it, HSE06 found forces of 0.07 eV/Å (rms), and took 1 step, which moved atoms by up to 0.06 Å. On the saddle as the potential had relaxed it, HSE06 found forces of 0.06 eV/Å (rms), and took 1 step, which moved atoms by up to 0.07 Å.", "Of 10 candidate hops, the potential has a finished band for 7. With no correction for the cell's size, it has the limiting hop's top at 0.27 eV. The lowest hops that this calculation left to the potential are one from Cl2 to Cl1, of 3.58 Å in the ac plane, with its top at 0.29 eV; one from Cl2 to Cl1, of 3.51 Å, at 0.36 eV; one from Cl2 to Cl1, of 3.85 Å in the ac plane, at 0.81 eV. Those with no finished band include one from Cl2 to Cl2, of 3.40 Å, whose roughly relaxed middle lies at 0.45 eV.", "HSE06's barrier was sought only for the easiest path. In the semilocal functional, the easiest path takes 0.25 eV, and joining hops into one network in all three directions takes 0.31 eV without a size correction, by a calculation that rests partly on structures which only the potential relaxed.", "To the potential this lattice is squeezed, with a mean pressure of 1.2 GPa, which can shift its own values.", "In the supercell the potential has 0.27 eV for the saddle that limits its own easiest path, and on the same structures, with no atom moved, a second potential, PET-OMat, has 0.24 eV."]}, "run_times": {"this_property": ["HSE06 single point, 7 runs: from 11 s (12 atoms, 12 k-points) to 94 s (47 atoms, 1 k-point, charged cell) on 16 vCPUs, summing to 4.4 min.", "r²SCAN+rVV10 single point, 4 runs: from 4 s (12 atoms, 12 k-points) to 10 s (47 atoms, 1 k-point, charged cell) on 4 vCPUs (AMD EPYC), summing to 31 s.", "The learned potential PET-MAD, relaxations and nudged elastic bands for a vacancy's hops, then single points of the smaller cell in PET-OMat (47 atoms, at least 7 paths, minima and saddles relaxed again with 287 atoms): 3.4 min on 16 vCPUs (AMD EPYC).", "The learned potential PET-MAD, finite-difference Hessian to precondition DFT's steps, 3 runs (47 atoms): 25 to 28 s each on 4 vCPUs (AMD EPYC), summing to 80 s.", "Together these used 2.2 vCPU-hours."]}}